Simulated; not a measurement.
{"material": "Ir₂P on Ga₂AsSb(110)", "family": "metallic compounds on III–V and II–VI semiconductors", "design": {"semiconductor": "Ga2AsSb", "face": "(110)", "contact": "Ir2P"}, "name": "Ir₂P on Ga₂AsSb(110)", "semiconductor": "Ga2AsSb", "semiconductor_face": "(110)", "contact": "Ir2P", "contact_structure": "relaxed from COD 1539075", "contact_space_group": "Fm-3m", "spin": "none, so any magnetic order is left out", "terminating_element": null, "segregated_element": null, "method": "Periodic cells of alternating semiconductor and contact, each with two interfaces and its own orientation of the contact, which takes the strain. The learned potential PET-MAD chose each cell's endings and arrangement. Our DFT code then relaxed all but the semiconductor's middle in r²SCAN (PAW, 480 eV). A barrier joins r²SCAN's Fermi level to the bulk's HSE06 band edges through the electrostatic potential in that middle, with spin–orbit coupling in the valence edge. It and the interface energy are means of the cell's two interfaces. The interface energy is against the bulk semiconductor and the strained contact, whose strain energy is the learned potential's, at the chemical potentials given, which are in the middle of any range that is left free, and against the pure element for any added atoms. That with no reservoir has each cell at the potentials that favour it least, of those that the two crystals allow with the difference between the two mixed elements held as given. A relaxation has settled once its forces are under 0.12 eV/Å and the next step promises under 0.03 eV, or once they are under 0.35 eV/Å and two steps have gained under 0.03 eV.", "check_against_measurements": {"summary": "This method failed its comparison with measurements on such contacts. Against 47 published barriers of cleanly laid contacts on III–V crystals, nearly all pure metals and two on an antimony-covered face, it was 0.30 eV off (root mean square), and 0.19 eV too low on average. The difference between two contacts on one crystal was 0.22 eV off, which is worse than the 0.17 eV of predicting none, though the difference between two semiconductors under one metal did beat that. These compounds, the ordered alloys and interface energies are unchecked. So these values are this method's, and aren't known to be a real contact's.", "properties": {}}, "notes": ["arsenic's chemical potential is against its layers as r²SCAN relaxed them, which lie much further apart than in grey arsenic", "every interface is clean and at 0 K; the search lets the outer 3 to 4 Å of each crystal mix, which for a reactive metal can take up most or all of the contact, as that may be only 11 Å thick", "the search is short and can miss the lowest arrangement, and the barriers have no image lowering or band bending", "the k-mesh is shifted to leave out the zone's centre, so states at a band's very edge aren't sampled; a negative barrier means that the Fermi level lies in the band, and its size is rough", "VASP supplied the band edges' small steps from the k-mesh to the true extrema, and the spin–orbit shift", "the two mixed elements' chemical potentials differ as the energies of formation of GaAs and GaSb do, or as nearly as the contact allows", "Ga₂AsSb is an ordered crystal, which stands for the alloy with equal parts", "a parent compound's calculated gap is 0.2 to 0.4 eV too narrow, so this crystal's is probably narrower than the real alloy's"], "caution": "Some of these results are doubtful; see the notes after them.", "electron_barrier_eV": 0.25, "hole_barrier_eV": 0.16, "hse06_band_gap_eV": 0.41, "interface_energy_J_per_m2": 0.7, "interface_energy_with_no_reservoir_J_per_m2": 0.85, "values_are": "means over the cells", "cells_without_a_result": 0, "barrier_standard_error_eV": 0.07, "barrier_standard_error_is": "from the 0.14 eV by which such a contact's cells usually scatter", "chemical_potentials_against_the_elements_eV": {"Ga": -0.2, "As": -0.63, "Sb": -0.2, "Ir": -0.36, "P": -0.71}, "cells": [{"contact_face": "(100)", "contact_strains_percent": [6.5, 0.4], "area_angstrom2": 98.6, "formula": "As26Ga50Ir60P35Sb25", "electron_barrier_eV": 0.36, "hole_barrier_eV": 0.05, "interface_energy_J_per_m2": 0.86, "rough_electron_barriers_at_the_semiconductors_upper_and_lower_faces_from_the_field_in_its_middle_eV": [0.49, 0.24], "k_mesh": [4, 2, 1], "largest_force_eV_per_angstrom": 0.041, "relaxation_settled": true, "thickest_mixed_layer_angstrom": 0.2, "contact_atoms": 95, "contact_atoms_over_3.6_angstrom_from_the_semiconductors": 70, "structure_from_the_learned_potential": {"lattice_angstrom": [[8.351, 0.0, 0.0], [0.0, 11.811, 0.0], [3.921, 4.981, 41.485]], "species": ["P", "P", "P", "P", "P", "P", "Ir", "Ir", "Ir", "Ir", "Ir", "Ir", "Ir", "Ir", "Ir", "Ir", "Ir", "Ir", "P", "P", "P", "P", "As", "Ga", "P", "Ga", "As", "Ga", "Ga", "Ga", "Sb", "Sb", "Ga", "Sb", "Sb", "As", "As", "Ga", "Ga", "As", "As", "Ga", "Ga", "Ga", "Ga", "Ga", "Ga", "Sb", "Sb", "Sb", "Sb", "As", "Ga", "As", "Ga", "As", "Ga", "As", "Ga", "Ga", "Sb", "Ga", "Sb", "Ga", "Sb", "Ga", "Sb", "As", "Ga", "As", "Ga", "As", "Ga", "As", "Ga", "Ga", "Sb", "Ga", "Sb", "Ga", "Sb", "Ga", "Sb", "As", "Ga", "As", "Ga", "As", "Ga", "As", "Ga", "Ga", "Sb", "Ga", "Sb", "Ga", "Sb", "Ga", "Sb", "As", "As", "As", "As", "Ga", "Ga", "Ga", "Ga", "Ga", "Ga", "Sb", "Ga", "Sb", "Ga", "Sb", "Sb", "As", "As", "As", "As", "Ga", "Ga", "Ga", "Ga", "Sb", "P", "P", "P", "P", "P", "P", "Ir", "Ir", "Ir", "Ir", "Ir", "Ir", "Ir", "Ir", "Ir", "Ir", "Ir", "Ir", "P", "P", "P", "P", "P", "P", "Ir", "Ir", "Ir", "Ir", "Ir", "Ir", "Ir", "Ir", "Ir", "Ir", "Ir", "Ir", "P", "P", "P", "P", "P", "P", "Ir", "Ir", "Ir", "Ir", "Ir", "Ir", "Ir", "Ir", "Ir", "Ir", "Ir", "Ir", "P", "P", "P", "P", "P", "P", "Ir", "Ir", "Ir", "Ir", "Ir", "Ir", "Ir", "Ir", "Ir", "Ir", "Ir", "Ir"], "cartesian_positions_angstrom": [[6.421, 0.709, -16.807], [2.254, 0.749, -16.78], [2.255, 4.672, -16.834], [2.236, 8.562, -16.768], [6.357, 4.663, -16.814], [6.395, 8.584, -16.766], [0.097, 4.651, -15.453], [4.301, 4.644, -15.45], [6.422, 2.673, -15.406], [6.426, 10.548, -15.336], [6.385, 6.62, -15.37], [2.19, 2.741, -15.342], [0.158, 0.703, -15.318], [2.176, 6.605, -15.334], [4.257, 8.57, -15.278], [4.309, 0.714, -15.238], [0.133, 8.57, -15.231], [2.183, 10.548, -15.152], [0.071, 2.741, -14.17], [4.342, 6.517, -14.182], [0.047, 6.49, -14.12], [8.332, 10.573, -14.012], [4.524, 10.517, -13.792], [2.252, 0.84, -13.729], [5.167, 2.107, -13.624], [2.188, 8.588, -13.591], [3.475, 3.675, -13.339], [8.319, 11.3, -11.574], [4.337, 6.174, -11.612], [8.263, 6.319, -11.572], [6.263, 7.95, -11.661], [6.249, 1.244, -11.471], [4.237, 11.378, -11.226], [2.075, 1.035, -11.215], [2.164, 7.572, -11.246], [8.332, 4.532, -9.654], [4.213, 4.522, -9.597], [2.094, 3.176, -9.529], [6.268, 3.111, -9.524], [8.27, 10.288, -9.266], [4.229, 10.212, -9.109], [6.276, 8.81, -9.248], [2.058, 9.065, -9.151], [0.004, 5.714, -7.375], [4.175, 5.731, -7.357], [0.003, 11.773, -7.286], [4.183, 11.799, -7.243], [2.086, 1.572, -7.375], [6.276, 1.559, -7.364], [2.077, 7.3, -7.253], [6.275, 7.259, -7.218], [0.0, 10.334, -5.22], [6.264, 8.96, -5.22], [0.0, 4.429, -5.22], [6.264, 3.055, -5.22], [4.176, 10.334, -5.22], [2.088, 8.96, -5.22], [4.176, 4.429, -5.22], [2.088, 3.055, -5.22], [0.0, 11.708, -3.132], [6.264, 7.381, -3.132], [0.0, 5.803, -3.132], [6.264, 1.476, -3.132], [4.176, 11.708, -3.132], [2.088, 7.381, -3.132], [4.176, 5.803, -3.132], [2.088, 1.476, -3.132], [0.0, 10.334, -1.044], [6.264, 8.96, -1.044], [0.0, 4.429, -1.044], [6.264, 3.055, -1.044], [4.176, 10.334, -1.044], [2.088, 8.96, -1.044], [4.176, 4.429, -1.044], [2.088, 3.055, -1.044], [0.0, 11.708, 1.044], [6.264, 7.381, 1.044], [0.0, 5.803, 1.044], [6.264, 1.476, 1.044], [4.176, 11.708, 1.044], [2.088, 7.381, 1.044], [4.176, 5.803, 1.044], [2.088, 1.476, 1.044], [0.0, 10.334, 3.132], [6.264, 8.96, 3.132], [0.0, 4.429, 3.132], [6.264, 3.055, 3.132], [4.176, 10.334, 3.132], [2.088, 8.96, 3.132], [4.176, 4.429, 3.132], [2.088, 3.055, 3.132], [0.0, 11.708, 5.22], [6.264, 7.381, 5.22], [0.0, 5.803, 5.22], [6.264, 1.476, 5.22], [4.176, 11.708, 5.22], [2.088, 7.381, 5.22], [4.176, 5.803, 5.22], [2.088, 1.476, 5.22], [4.197, 10.245, 7.217], [8.325, 10.253, 7.221], [4.176, 4.463, 7.268], [8.35, 4.494, 7.33], [2.078, 3.111, 7.302], [6.269, 3.099, 7.316], [2.079, 8.899, 7.375], [6.264, 8.838, 7.416], [4.211, 11.689, 9.179], [8.306, 11.692, 9.189], [2.09, 1.374, 9.228], [4.159, 5.734, 9.408], [6.262, 1.513, 9.374], [0.026, 5.825, 9.496], [2.11, 7.447, 9.619], [6.234, 7.388, 9.686], [4.162, 10.794, 11.394], [8.312, 10.781, 11.394], [4.112, 4.211, 11.378], [0.124, 4.105, 11.421], [2.064, 9.539, 11.463], [6.23, 9.492, 11.47], [2.173, 2.609, 11.515], [6.232, 2.873, 11.701], [3.137, 6.399, 12.883], [1.076, 5.021, 13.356], [2.021, 1.78, 13.864], [6.187, 1.791, 13.906], [6.194, 9.586, 13.949], [2.027, 9.58, 13.966], [6.191, 5.676, 14.022], [1.962, 3.74, 15.086], [8.27, 1.743, 15.085], [4.092, 1.775, 15.092], [6.181, 11.606, 15.09], [2.025, 11.609, 15.089], [8.283, 9.628, 15.105], [4.122, 9.622, 15.114], [8.257, 5.701, 15.169], [4.156, 5.697, 15.194], [2.023, 7.658, 15.18], [6.186, 3.7, 15.216], [6.221, 7.667, 15.195], [8.271, 11.609, 16.487], [4.049, 3.728, 16.535], [4.093, 11.61, 16.494], [4.065, 7.652, 16.547], [8.316, 7.671, 16.545], [8.276, 3.712, 16.559], [6.175, 11.601, 17.861], [6.168, 7.665, 17.907], [6.172, 3.72, 17.944], [2.0, 11.6, 17.854], [2.003, 7.664, 17.904], [2.002, 3.718, 17.868], [4.087, 1.757, 17.893], [4.085, 9.634, 17.873], [4.084, 5.688, 17.942], [8.263, 1.753, 17.888], [8.264, 9.638, 17.868], [8.256, 5.695, 17.929], [1.996, 9.64, 19.243], [1.99, 5.684, 19.279], [1.994, 1.76, 19.248], [6.164, 9.633, 19.24], [6.164, 5.695, 19.292], [6.164, 1.757, 19.271], [4.08, 9.635, 20.579], [4.082, 5.689, 20.655], [4.084, 1.76, 20.634], [8.255, 9.634, 20.567], [8.252, 5.687, 20.664], [8.252, 1.763, 20.622], [1.993, 11.609, 20.608], [1.989, 7.658, 20.622], [1.992, 3.721, 20.635], [6.168, 11.602, 20.619], [6.169, 7.661, 20.646], [6.168, 3.726, 20.702], [8.259, 7.665, 21.968], [8.246, 3.723, 22.021], [8.255, 11.606, 21.951], [4.067, 7.67, 21.971], [4.08, 3.722, 22.02], [4.069, 11.604, 21.972], [1.994, 7.677, 23.335], [1.989, 3.718, 23.363], [1.989, 11.602, 23.329], [6.158, 7.672, 23.36], [6.157, 3.724, 23.455], [6.161, 11.603, 23.339], [8.252, 9.641, 23.303], [8.256, 5.691, 23.436], [8.257, 1.752, 23.394], [4.076, 9.639, 23.315], [4.068, 5.697, 23.396], [4.066, 1.755, 23.414]]}, "structure_relaxed_in_r2scan": {"lattice_angstrom": [[8.351, 0.0, 0.0], [0.0, 11.811, 0.0], [3.927, 4.966, 41.444]], "species": ["P", "P", "P", "P", "P", "P", "Ir", "Ir", "Ir", "Ir", "Ir", "Ir", "Ir", "Ir", "Ir", "Ir", "Ir", "Ir", "P", "P", "P", "P", "As", "Ga", "P", "Ga", "As", "Ga", "Ga", "Ga", "Sb", "Sb", "Ga", "Sb", "Sb", "As", "As", "Ga", "Ga", "As", "As", "Ga", "Ga", "Ga", "Ga", "Ga", "Ga", "Sb", "Sb", "Sb", "Sb", "As", "Ga", "As", "Ga", "As", "Ga", "As", "Ga", "Ga", "Sb", "Ga", "Sb", "Ga", "Sb", "Ga", "Sb", "As", "Ga", "As", "Ga", "As", "Ga", "As", "Ga", "Ga", "Sb", "Ga", "Sb", "Ga", "Sb", "Ga", "Sb", "As", "Ga", "As", "Ga", "As", "Ga", "As", "Ga", "Ga", "Sb", "Ga", "Sb", "Ga", "Sb", "Ga", "Sb", "As", "As", "As", "As", "Ga", "Ga", "Ga", "Ga", "Ga", "Ga", "Sb", "Ga", "Sb", "Ga", "Sb", "Sb", "As", "As", "As", "As", "Ga", "Ga", "Ga", "Ga", "Sb", "P", "P", "P", "P", "P", "P", "Ir", "Ir", "Ir", "Ir", "Ir", "Ir", "Ir", "Ir", "Ir", "Ir", "Ir", "Ir", "P", "P", "P", "P", "P", "P", "Ir", "Ir", "Ir", "Ir", "Ir", "Ir", "Ir", "Ir", "Ir", "Ir", "Ir", "Ir", "P", "P", "P", "P", "P", "P", "Ir", "Ir", "Ir", "Ir", "Ir", "Ir", "Ir", "Ir", "Ir", "Ir", "Ir", "Ir", "P", "P", "P", "P", "P", "P", "Ir", "Ir", "Ir", "Ir", "Ir", "Ir", "Ir", "Ir", "Ir", "Ir", "Ir", "Ir"], "cartesian_positions_angstrom": [[6.428, 0.718, -16.776], [2.22, 0.779, -16.782], [2.242, 4.688, -16.805], [2.238, 8.553, -16.734], [6.38, 4.684, -16.818], [6.404, 8.594, -16.744], [0.096, 4.641, -15.452], [4.32, 4.628, -15.443], [6.394, 2.695, -15.416], [6.422, 10.544, -15.328], [6.377, 6.63, -15.358], [2.212, 2.749, -15.32], [0.159, 0.722, -15.287], [2.171, 6.592, -15.287], [4.232, 8.561, -15.233], [4.28, 0.726, -15.216], [0.138, 8.554, -15.162], [2.173, 10.563, -15.059], [0.04, 2.754, -14.159], [4.349, 6.5, -14.17], [0.036, 6.47, -14.104], [8.327, 10.581, -14.01], [4.507, 10.536, -13.796], [2.237, 0.881, -13.691], [5.152, 2.11, -13.644], [2.195, 8.574, -13.58], [3.458, 3.674, -13.354], [8.268, 11.246, -11.581], [4.35, 6.202, -11.62], [8.236, 6.322, -11.57], [6.261, 8.009, -11.655], [6.281, 1.256, -11.512], [4.273, 11.411, -11.204], [2.042, 0.985, -11.186], [2.155, 7.569, -11.253], [8.327, 4.532, -9.662], [4.218, 4.522, -9.622], [2.092, 3.166, -9.573], [6.268, 3.102, -9.544], [8.261, 10.274, -9.248], [4.25, 10.199, -9.105], [6.289, 8.781, -9.218], [2.061, 9.072, -9.158], [0.013, 5.705, -7.376], [4.171, 5.718, -7.367], [0.006, 11.785, -7.286], [4.182, 11.806, -7.247], [2.088, 1.586, -7.388], [6.278, 1.564, -7.373], [2.082, 7.299, -7.262], [6.274, 7.235, -7.197], [0.0, 10.334, -5.22], [6.264, 8.96, -5.22], [0.0, 4.429, -5.22], [6.264, 3.055, -5.22], [4.176, 10.334, -5.22], [2.088, 8.96, -5.22], [4.176, 4.429, -5.22], [2.088, 3.055, -5.22], [0.0, 11.708, -3.132], [6.264, 7.381, -3.132], [0.0, 5.803, -3.132], [6.264, 1.476, -3.132], [4.176, 11.708, -3.132], [2.088, 7.381, -3.132], [4.176, 5.803, -3.132], [2.088, 1.476, -3.132], [0.0, 10.334, -1.044], [6.264, 8.96, -1.044], [0.0, 4.429, -1.044], [6.264, 3.055, -1.044], [4.176, 10.334, -1.044], [2.088, 8.96, -1.044], [4.176, 4.429, -1.044], [2.088, 3.055, -1.044], [0.0, 11.708, 1.044], [6.264, 7.381, 1.044], [0.0, 5.803, 1.044], [6.264, 1.476, 1.044], [4.176, 11.708, 1.044], [2.088, 7.381, 1.044], [4.176, 5.803, 1.044], [2.088, 1.476, 1.044], [0.0, 10.334, 3.132], [6.264, 8.96, 3.132], [0.0, 4.429, 3.132], [6.264, 3.055, 3.132], [4.176, 10.334, 3.132], [2.088, 8.96, 3.132], [4.176, 4.429, 3.132], [2.088, 3.055, 3.132], [0.0, 11.708, 5.22], [6.264, 7.381, 5.22], [0.0, 5.803, 5.22], [6.264, 1.476, 5.22], [4.176, 11.708, 5.22], [2.088, 7.381, 5.22], [4.176, 5.803, 5.22], [2.088, 1.476, 5.22], [4.2, 10.233, 7.215], [8.324, 10.252, 7.226], [4.18, 4.461, 7.271], [8.349, 4.5, 7.342], [2.077, 3.121, 7.301], [6.274, 3.106, 7.318], [2.077, 8.897, 7.375], [6.27, 8.827, 7.42], [4.214, 11.665, 9.178], [8.309, 11.682, 9.199], [2.097, 1.375, 9.233], [4.16, 5.763, 9.387], [6.255, 1.512, 9.383], [0.027, 5.821, 9.514], [2.102, 7.45, 9.631], [6.242, 7.391, 9.708], [4.155, 10.837, 11.43], [8.318, 10.807, 11.432], [4.096, 4.18, 11.336], [0.113, 4.085, 11.432], [2.069, 9.538, 11.443], [6.227, 9.508, 11.459], [2.142, 2.582, 11.539], [6.23, 2.86, 11.714], [3.166, 6.333, 12.827], [1.071, 5.061, 13.343], [2.023, 1.792, 13.858], [6.191, 1.797, 13.899], [6.205, 9.606, 13.962], [2.031, 9.584, 13.982], [6.191, 5.662, 14.062], [1.992, 3.774, 15.032], [8.279, 1.742, 15.067], [4.093, 1.796, 15.078], [6.177, 11.621, 15.084], [2.031, 11.62, 15.073], [8.289, 9.642, 15.082], [4.118, 9.635, 15.082], [8.287, 5.727, 15.172], [4.108, 5.659, 15.184], [2.017, 7.624, 15.14], [6.203, 3.704, 15.228], [6.212, 7.661, 15.17], [8.265, 11.619, 16.478], [4.086, 3.701, 16.553], [4.098, 11.626, 16.47], [4.079, 7.651, 16.507], [8.284, 7.676, 16.54], [8.3, 3.708, 16.524], [6.176, 11.599, 17.871], [6.159, 7.663, 17.896], [6.159, 3.714, 17.965], [1.989, 11.594, 17.848], [2.004, 7.669, 17.854], [2.011, 3.721, 17.828], [4.074, 1.739, 17.906], [4.081, 9.638, 17.84], [4.081, 5.694, 17.929], [8.265, 1.761, 17.89], [8.26, 9.634, 17.846], [8.254, 5.681, 17.924], [2.0, 9.637, 19.211], [1.99, 5.685, 19.234], [1.986, 1.763, 19.224], [6.17, 9.634, 19.222], [6.176, 5.69, 19.283], [6.173, 1.751, 19.27], [4.084, 9.633, 20.55], [4.092, 5.691, 20.643], [4.091, 1.756, 20.644], [8.259, 9.633, 20.551], [8.244, 5.685, 20.663], [8.246, 1.77, 20.631], [1.988, 11.615, 20.579], [1.988, 7.651, 20.571], [1.999, 3.724, 20.588], [6.174, 11.602, 20.613], [6.175, 7.66, 20.627], [6.165, 3.725, 20.713], [8.258, 7.659, 21.96], [8.244, 3.729, 22.03], [8.256, 11.609, 21.952], [4.07, 7.662, 21.953], [4.081, 3.718, 22.016], [4.07, 11.606, 21.963], [1.991, 7.685, 23.286], [1.982, 3.72, 23.325], [1.99, 11.596, 23.294], [6.154, 7.688, 23.345], [6.168, 3.718, 23.483], [6.157, 11.601, 23.335], [8.25, 9.64, 23.276], [8.268, 5.694, 23.436], [8.272, 1.752, 23.395], [4.068, 9.637, 23.272], [4.059, 5.687, 23.38], [4.062, 1.759, 23.419]]}}, {"contact_face": "(100)", "contact_strains_percent": [6.5, 0.4], "area_angstrom2": 98.6, "formula": "As24Ga52Ir60P31Sb28", "electron_barrier_eV": 0.22, "hole_barrier_eV": 0.19, "interface_energy_J_per_m2": 0.76, "rough_electron_barriers_at_the_semiconductors_upper_and_lower_faces_from_the_field_in_its_middle_eV": [0.29, 0.16], "k_mesh": [4, 2, 1], "largest_force_eV_per_angstrom": 0.105, "relaxation_settled": true, "thickest_mixed_layer_angstrom": 0.0, "contact_atoms": 91, "contact_atoms_over_3.6_angstrom_from_the_semiconductors": 71, "structure_from_the_learned_potential": {"lattice_angstrom": [[0.0, 5.905, 0.0], [-16.703, 0.0, 0.0], [-6.263, 0.093, 41.661]], "species": ["Ir", "Ir", "Ir", "Ir", "Ir", "Ir", "Ir", "Ir", "Ir", "Ir", "Ir", "Ir", "P", "P", "P", "P", "P", "P", "Ir", "Ir", "Ir", "Ir", "Ir", "Ir", "Ir", "Ir", "Ir", "Ir", "Ir", "Ir", "Ga", "Ga", "Ga", "Sb", "Sb", "Ga", "Sb", "Sb", "As", "As", "As", "Ga", "Ga", "As", "Ga", "Ga", "Ga", "Ga", "Ga", "Ga", "Sb", "Sb", "Sb", "Sb", "As", "Ga", "As", "Ga", "As", "Ga", "As", "Ga", "Ga", "Sb", "Ga", "Sb", "Ga", "Sb", "Ga", "Sb", "As", "Ga", "As", "Ga", "As", "Ga", "As", "Ga", "Ga", "Sb", "Ga", "Sb", "Ga", "Sb", "Ga", "Sb", "As", "Ga", "As", "Ga", "As", "Ga", "As", "Ga", "Ga", "Sb", "Ga", "Sb", "Ga", "Sb", "Ga", "Sb", "As", "As", "As", "As", "Ga", "Ga", "Ga", "Ga", "Ga", "Ga", "Sb", "Ga", "Ga", "Sb", "Sb", "Sb", "As", "As", "Ga", "Ga", "Ga", "As", "As", "Ga", "Ga", "Ga", "Sb", "Sb", "Sb", "Sb", "Ga", "Ga", "P", "P", "P", "P", "P", "P", "P", "Ir", "Ir", "Ir", "Ir", "Ir", "Ir", "Ir", "Ir", "Ir", "Ir", "Ir", "Ir", "P", "P", "P", "P", "P", "P", "Ir", "Ir", "Ir", "Ir", "Ir", "Ir", "Ir", "Ir", "Ir", "Ir", "Ir", "Ir", "P", "P", "P", "P", "P", "P", "Ir", "Ir", "Ir", "Ir", "Ir", "Ir", "Ir", "Ir", "Ir", "Ir", "Ir", "Ir", "P", "P", "P", "P", "P", "P"], "cartesian_positions_angstrom": [[-12.524, 3.36, -16.267], [-4.185, 3.358, -16.263], [-4.179, 0.386, -16.256], [-12.53, 0.386, -16.256], [-9.749, 3.354, -16.242], [-6.96, 3.353, -16.243], [-9.745, 0.406, -16.238], [-6.964, 0.404, -16.236], [-15.311, 3.349, -16.2], [-1.398, 3.35, -16.197], [-15.31, 0.406, -16.184], [-1.399, 0.405, -16.181], [-13.896, 1.9, -14.843], [-2.81, 1.899, -14.839], [-16.703, 4.823, -14.834], [-8.353, 1.911, -14.793], [-11.115, 4.859, -14.801], [-5.593, 4.858, -14.8], [-12.48, 3.347, -13.543], [-4.225, 3.35, -13.539], [-4.224, 0.467, -13.539], [-12.48, 0.469, -13.539], [-9.716, 3.417, -13.503], [-6.989, 3.413, -13.504], [-9.727, 0.434, -13.5], [-6.977, 0.436, -13.496], [-15.274, 6.264, -13.42], [-1.431, 6.261, -13.417], [-15.277, 3.384, -13.425], [-1.428, 3.382, -13.42], [-13.66, 4.848, -12.013], [-3.045, 4.85, -12.009], [-8.351, 4.918, -11.983], [-5.638, 1.905, -11.842], [-11.061, 1.907, -11.844], [-16.704, 4.826, -11.794], [-15.3, 1.851, -11.317], [-1.402, 1.848, -11.312], [-12.618, 4.558, -9.493], [-4.08, 4.556, -9.492], [-8.348, 4.381, -9.518], [-6.154, 3.113, -9.456], [-10.544, 3.113, -9.457], [-16.7, 4.471, -9.286], [-2.118, 3.16, -9.115], [-14.58, 3.159, -9.119], [-8.35, 5.78, -7.389], [-12.504, 5.78, -7.321], [-4.195, 5.78, -7.32], [-16.7, 5.857, -7.247], [-10.442, 1.486, -7.375], [-6.258, 1.485, -7.374], [-2.112, 1.43, -7.223], [-14.586, 1.431, -7.225], [-12.527, 4.429, -5.22], [-14.615, 3.055, -5.22], [-8.351, 4.429, -5.22], [-10.439, 3.055, -5.22], [-4.176, 4.429, -5.22], [-6.264, 3.055, -5.22], [-16.703, 4.429, -5.22], [-2.088, 3.055, -5.22], [-12.527, 5.803, -3.132], [-14.615, 1.476, -3.132], [-8.351, 5.803, -3.132], [-10.439, 1.476, -3.132], [-4.176, 5.803, -3.132], [-6.264, 1.476, -3.132], [-16.703, 5.803, -3.132], [-2.088, 1.476, -3.132], [-12.527, 4.429, -1.044], [-14.615, 3.055, -1.044], [-8.351, 4.429, -1.044], [-10.439, 3.055, -1.044], [-4.176, 4.429, -1.044], [-6.264, 3.055, -1.044], [-16.703, 4.429, -1.044], [-2.088, 3.055, -1.044], [-12.527, 5.803, 1.044], [-14.615, 1.476, 1.044], [-8.351, 5.803, 1.044], [-10.439, 1.476, 1.044], [-4.176, 5.803, 1.044], [-6.264, 1.476, 1.044], [-16.703, 5.803, 1.044], [-2.088, 1.476, 1.044], [-12.527, 4.429, 3.132], [-14.615, 3.055, 3.132], [-8.351, 4.429, 3.132], [-10.439, 3.055, 3.132], [-4.176, 4.429, 3.132], [-6.264, 3.055, 3.132], [-16.703, 4.429, 3.132], [-2.088, 3.055, 3.132], [-12.527, 5.803, 5.22], [-14.615, 1.476, 5.22], [-8.351, 5.803, 5.22], [-10.439, 1.476, 5.22], [-4.176, 5.803, 5.22], [-6.264, 1.476, 5.22], [-16.703, 5.803, 5.22], [-2.088, 1.476, 5.22], [-4.149, 4.406, 7.254], [-8.381, 4.407, 7.256], [-12.545, 4.433, 7.338], [-16.687, 4.433, 7.338], [-6.265, 3.085, 7.264], [-2.051, 3.04, 7.324], [-10.478, 3.04, 7.324], [-14.616, 3.026, 7.353], [-4.162, 5.822, 9.271], [-8.373, 5.823, 9.273], [-6.267, 1.445, 9.27], [-16.702, 5.779, 9.46], [-12.534, 5.78, 9.46], [-2.074, 1.48, 9.445], [-10.46, 1.482, 9.445], [-14.618, 1.48, 9.509], [-4.241, 4.431, 11.292], [-8.294, 4.434, 11.296], [-6.269, 3.008, 11.327], [-2.182, 3.088, 11.54], [-10.351, 3.088, 11.543], [-12.478, 4.412, 11.596], [-0.056, 4.412, 11.596], [-14.619, 3.063, 11.642], [-4.476, 5.861, 13.246], [-8.057, 5.863, 13.252], [-6.265, 1.824, 13.587], [-14.618, 1.282, 13.651], [-2.371, 1.476, 13.655], [-10.163, 1.476, 13.658], [-12.31, 5.783, 13.709], [-0.223, 5.784, 13.71], [-5.174, 4.937, 15.374], [-7.354, 4.938, 15.378], [-11.916, 4.932, 15.965], [-0.614, 4.933, 15.966], [-14.616, 1.993, 16.086], [-9.176, 1.974, 16.097], [-3.354, 1.974, 16.097], [-7.694, 3.454, 17.128], [-4.834, 3.455, 17.126], [-4.834, 0.508, 17.15], [-7.697, 0.508, 17.152], [-13.232, 3.468, 17.202], [-15.998, 3.467, 17.202], [-2.03, 3.49, 17.205], [-10.497, 3.491, 17.206], [-13.236, 0.502, 17.23], [-15.996, 0.503, 17.23], [-10.5, 0.464, 17.228], [-2.03, 0.461, 17.227], [-6.266, 1.971, 18.578], [-9.03, 4.921, 18.609], [-3.502, 4.922, 18.608], [-14.616, 4.928, 18.635], [-0.692, 1.981, 18.637], [-11.839, 1.98, 18.638], [-4.879, 0.497, 19.941], [-2.098, 3.445, 19.95], [-10.437, 0.49, 19.964], [-7.654, 3.437, 19.928], [-16.01, 0.497, 19.979], [-13.226, 3.449, 19.966], [-7.654, 0.495, 19.943], [-4.88, 3.438, 19.927], [-13.225, 0.497, 19.98], [-10.435, 3.444, 19.952], [-2.096, 0.492, 19.964], [-16.011, 3.451, 19.966], [-9.04, 1.967, 21.334], [-6.267, 4.919, 21.334], [-14.619, 1.973, 21.355], [-11.826, 4.92, 21.344], [-3.495, 1.968, 21.333], [-0.708, 4.92, 21.343], [-4.879, 3.441, 22.698], [-2.096, 0.492, 22.686], [-10.438, 3.438, 22.679], [-7.656, 0.487, 22.712], [-16.012, 3.442, 22.697], [-13.225, 0.487, 22.699], [-7.655, 3.44, 22.701], [-4.879, 0.488, 22.71], [-13.225, 3.442, 22.698], [-10.438, 0.491, 22.688], [-2.096, 3.44, 22.678], [-16.011, 0.487, 22.699], [-9.045, 4.921, 24.073], [-6.268, 1.963, 24.1], [-14.618, 4.925, 24.084], [-11.832, 1.962, 24.07], [-3.488, 4.922, 24.07], [-0.7, 1.963, 24.068]]}, "structure_relaxed_in_r2scan": {"lattice_angstrom": [[0.0, 5.905, 0.0], [-16.703, 0.0, 0.0], [-6.261, 0.102, 41.58]], "species": ["Ir", "Ir", "Ir", "Ir", "Ir", "Ir", "Ir", "Ir", "Ir", "Ir", "Ir", "Ir", "P", "P", "P", "P", "P", "P", "Ir", "Ir", "Ir", "Ir", "Ir", "Ir", "Ir", "Ir", "Ir", "Ir", "Ir", "Ir", "Ga", "Ga", "Ga", "Sb", "Sb", "Ga", "Sb", "Sb", "As", "As", "As", "Ga", "Ga", "As", "Ga", "Ga", "Ga", "Ga", "Ga", "Ga", "Sb", "Sb", "Sb", "Sb", "As", "Ga", "As", "Ga", "As", "Ga", "As", "Ga", "Ga", "Sb", "Ga", "Sb", "Ga", "Sb", "Ga", "Sb", "As", "Ga", "As", "Ga", "As", "Ga", "As", "Ga", "Ga", "Sb", "Ga", "Sb", "Ga", "Sb", "Ga", "Sb", "As", "Ga", "As", "Ga", "As", "Ga", "As", "Ga", "Ga", "Sb", "Ga", "Sb", "Ga", "Sb", "Ga", "Sb", "As", "As", "As", "As", "Ga", "Ga", "Ga", "Ga", "Ga", "Ga", "Sb", "Ga", "Ga", "Sb", "Sb", "Sb", "As", "As", "Ga", "Ga", "Ga", "As", "As", "Ga", "Ga", "Ga", "Sb", "Sb", "Sb", "Sb", "Ga", "Ga", "P", "P", "P", "P", "P", "P", "P", "Ir", "Ir", "Ir", "Ir", "Ir", "Ir", "Ir", "Ir", "Ir", "Ir", "Ir", "Ir", "P", "P", "P", "P", "P", "P", "Ir", "Ir", "Ir", "Ir", "Ir", "Ir", "Ir", "Ir", "Ir", "Ir", "Ir", "Ir", "P", "P", "P", "P", "P", "P", "Ir", "Ir", "Ir", "Ir", "Ir", "Ir", "Ir", "Ir", "Ir", "Ir", "Ir", "Ir", "P", "P", "P", "P", "P", "P"], "cartesian_positions_angstrom": [[-12.534, 3.342, -16.265], [-4.181, 3.34, -16.262], [-4.179, 0.366, -16.249], [-12.536, 0.367, -16.25], [-9.754, 3.338, -16.212], [-6.96, 3.338, -16.213], [-9.751, 0.403, -16.21], [-6.965, 0.401, -16.208], [-15.313, 3.337, -16.161], [-1.401, 3.338, -16.16], [-15.314, 0.402, -16.15], [-1.4, 0.403, -16.148], [-13.893, 1.874, -14.832], [-2.818, 1.875, -14.83], [-16.707, 4.815, -14.863], [-8.355, 1.906, -14.78], [-11.121, 4.862, -14.812], [-5.591, 4.863, -14.809], [-12.47, 3.352, -13.57], [-4.235, 3.356, -13.568], [-4.25, 0.487, -13.547], [-12.455, 0.488, -13.548], [-9.696, 3.453, -13.5], [-7.01, 3.448, -13.499], [-9.715, 0.442, -13.486], [-6.99, 0.447, -13.483], [-15.272, 6.245, -13.387], [-1.433, 6.245, -13.385], [-15.264, 3.401, -13.381], [-1.443, 3.401, -13.379], [-13.595, 4.863, -12.027], [-3.109, 4.864, -12.022], [-8.35, 4.945, -11.956], [-5.647, 1.948, -11.858], [-11.054, 1.947, -11.86], [-16.704, 4.824, -11.799], [-15.29, 1.84, -11.32], [-1.412, 1.84, -11.318], [-12.641, 4.564, -9.52], [-4.061, 4.564, -9.518], [-8.351, 4.378, -9.503], [-6.149, 3.108, -9.46], [-10.553, 3.108, -9.462], [-16.702, 4.456, -9.298], [-2.123, 3.147, -9.122], [-14.578, 3.146, -9.124], [-8.351, 5.779, -7.391], [-12.51, 5.776, -7.327], [-4.192, 5.777, -7.326], [-16.702, 5.848, -7.249], [-10.449, 1.486, -7.378], [-6.253, 1.485, -7.377], [-2.112, 1.428, -7.224], [-14.59, 1.429, -7.224], [-12.527, 4.429, -5.22], [-14.615, 3.055, -5.22], [-8.351, 4.429, -5.22], [-10.439, 3.055, -5.22], [-4.176, 4.429, -5.22], [-6.264, 3.055, -5.22], [-16.703, 4.429, -5.22], [-2.088, 3.055, -5.22], [-12.527, 5.803, -3.132], [-14.615, 1.476, -3.132], [-8.351, 5.803, -3.132], [-10.439, 1.476, -3.132], [-4.176, 5.803, -3.132], [-6.264, 1.476, -3.132], [-16.703, 5.803, -3.132], [-2.088, 1.476, -3.132], [-12.527, 4.429, -1.044], [-14.615, 3.055, -1.044], [-8.351, 4.429, -1.044], [-10.439, 3.055, -1.044], [-4.176, 4.429, -1.044], [-6.264, 3.055, -1.044], [-16.703, 4.429, -1.044], [-2.088, 3.055, -1.044], [-12.527, 5.803, 1.044], [-14.615, 1.476, 1.044], [-8.351, 5.803, 1.044], [-10.439, 1.476, 1.044], [-4.176, 5.803, 1.044], [-6.264, 1.476, 1.044], [-16.703, 5.803, 1.044], [-2.088, 1.476, 1.044], [-12.527, 4.429, 3.132], [-14.615, 3.055, 3.132], [-8.351, 4.429, 3.132], [-10.439, 3.055, 3.132], [-4.176, 4.429, 3.132], [-6.264, 3.055, 3.132], [-16.703, 4.429, 3.132], [-2.088, 3.055, 3.132], [-12.527, 5.803, 5.22], [-14.615, 1.476, 5.22], [-8.351, 5.803, 5.22], [-10.439, 1.476, 5.22], [-4.176, 5.803, 5.22], [-6.264, 1.476, 5.22], [-16.703, 5.803, 5.22], [-2.088, 1.476, 5.22], [-4.146, 4.408, 7.259], [-8.382, 4.408, 7.259], [-12.546, 4.441, 7.339], [-16.685, 4.441, 7.339], [-6.264, 3.08, 7.275], [-2.051, 3.039, 7.336], [-10.478, 3.04, 7.336], [-14.616, 3.027, 7.36], [-4.159, 5.821, 9.284], [-8.37, 5.821, 9.284], [-6.265, 1.445, 9.286], [-16.706, 5.788, 9.468], [-12.527, 5.788, 9.468], [-2.079, 1.486, 9.469], [-10.451, 1.485, 9.469], [-14.616, 1.487, 9.523], [-4.246, 4.43, 11.31], [-8.284, 4.431, 11.31], [-6.266, 2.984, 11.364], [-2.178, 3.103, 11.57], [-10.352, 3.102, 11.57], [-12.472, 4.432, 11.595], [-0.058, 4.433, 11.595], [-14.617, 3.085, 11.658], [-4.464, 5.879, 13.264], [-8.067, 5.879, 13.266], [-6.265, 1.848, 13.664], [-14.617, 1.295, 13.659], [-2.375, 1.492, 13.71], [-10.158, 1.491, 13.71], [-12.315, 5.765, 13.737], [-0.218, 5.767, 13.736], [-5.178, 4.935, 15.396], [-7.355, 4.935, 15.397], [-11.954, 4.931, 15.978], [-0.58, 4.931, 15.977], [-14.618, 1.986, 16.084], [-9.192, 1.979, 16.136], [-3.341, 1.978, 16.134], [-7.692, 3.444, 17.104], [-4.841, 3.444, 17.103], [-4.84, 0.513, 17.124], [-7.694, 0.513, 17.125], [-13.244, 3.453, 17.184], [-15.991, 3.454, 17.183], [-2.01, 3.505, 17.184], [-10.522, 3.507, 17.186], [-13.248, 0.505, 17.222], [-15.99, 0.506, 17.221], [-10.52, 0.453, 17.209], [-2.014, 0.451, 17.208], [-6.268, 1.966, 18.595], [-9.04, 4.918, 18.603], [-3.495, 4.919, 18.602], [-14.619, 4.92, 18.641], [-0.691, 1.977, 18.632], [-11.844, 1.977, 18.634], [-4.879, 0.49, 19.923], [-2.105, 3.44, 19.933], [-10.435, 0.497, 19.948], [-7.656, 3.433, 19.91], [-16.014, 0.495, 19.978], [-13.223, 3.452, 19.964], [-7.657, 0.489, 19.924], [-4.881, 3.433, 19.908], [-13.225, 0.495, 19.98], [-10.433, 3.438, 19.935], [-2.101, 0.499, 19.947], [-16.017, 3.453, 19.964], [-9.035, 1.966, 21.292], [-6.269, 4.917, 21.303], [-14.62, 1.97, 21.328], [-11.821, 4.92, 21.304], [-3.502, 1.967, 21.29], [-0.716, 4.921, 21.303], [-4.877, 3.446, 22.664], [-2.101, 0.494, 22.64], [-10.436, 3.44, 22.632], [-7.66, 0.488, 22.679], [-16.016, 3.441, 22.671], [-13.228, 0.484, 22.676], [-7.66, 3.445, 22.666], [-4.878, 0.488, 22.677], [-13.225, 3.441, 22.671], [-10.437, 0.492, 22.642], [-2.102, 3.442, 22.63], [-16.013, 0.483, 22.675], [-9.044, 4.92, 24.016], [-6.268, 1.967, 24.034], [-14.62, 4.916, 24.036], [-11.822, 1.964, 24.003], [-3.492, 4.921, 24.014], [-0.715, 1.964, 24.002]]}}, {"contact_face": "(110)", "contact_strains_percent": [6.5, 6.5], "area_angstrom2": 49.3, "formula": "As10Ga25Ir28P14Sb12", "electron_barrier_eV": 0.14, "hole_barrier_eV": 0.27, "interface_energy_J_per_m2": 0.57, "rough_electron_barriers_at_the_semiconductors_upper_and_lower_faces_from_the_field_in_its_middle_eV": [0.33, -0.05], "k_mesh": [4, 4, 1], "largest_force_eV_per_angstrom": 0.104, "relaxation_settled": true, "thickest_mixed_layer_angstrom": 0.3, "contact_atoms": 42, "contact_atoms_over_3.6_angstrom_from_the_semiconductors": 24, "structure_from_the_learned_potential": {"lattice_angstrom": [[4.176, 5.905, 0.0], [-4.176, 5.905, 0.0], [-3.329, -1.089, 36.995]], "species": ["Ir", "Ir", "P", "P", "Ir", "Ir", "Ir", "Ir", "P", "P", "Ir", "Ir", "Ga", "Ga", "Sb", "Sb", "As", "As", "Ga", "Ga", "Ga", "Ga", "Sb", "Sb", "As", "Ga", "As", "Ga", "Ga", "Sb", "Ga", "Sb", "As", "Ga", "As", "Ga", "Ga", "Sb", "Ga", "Sb", "As", "Ga", "As", "Ga", "Ga", "Sb", "Ga", "Sb", "As", "Ga", "As", "Ga", "Ga", "Sb", "Sb", "Ga", "Ga", "Ir", "Ga", "Ga", "Ir", "Ir", "P", "Ir", "P", "Ir", "Ir", "Ir", "P", "Ir", "P", "P", "P", "Ir", "Ir", "Ir", "Ir", "P", "P", "Ir", "Ir", "Ir", "Ir", "P", "P", "Ir", "Ir", "Ir", "Ir"], "cartesian_positions_angstrom": [[2.115, 4.844, -15.404], [-2.096, 4.825, -15.444], [0.013, 6.201, -15.308], [0.005, 12.075, -15.307], [2.084, 7.692, -15.238], [-2.069, 7.689, -15.281], [0.007, 4.377, -13.652], [0.002, 10.261, -13.625], [2.084, 3.381, -13.615], [-2.081, 3.428, -13.612], [-0.004, 7.404, -13.334], [0.026, 1.513, -13.356], [0.021, 5.478, -11.546], [0.008, 11.393, -11.536], [-2.084, 7.344, -11.56], [2.103, 7.36, -11.587], [0.005, 4.422, -9.334], [0.005, 10.323, -9.33], [2.093, 8.96, -9.45], [-2.083, 8.963, -9.442], [0.002, 11.732, -7.273], [0.004, 5.829, -7.274], [2.092, 7.398, -7.334], [-2.086, 7.396, -7.332], [0.0, 10.334, -5.22], [2.088, 3.055, -5.22], [0.0, 4.429, -5.22], [-2.088, 3.055, -5.22], [0.0, 11.708, -3.132], [-2.088, 7.381, -3.132], [0.0, 5.803, -3.132], [2.088, 7.381, -3.132], [0.0, 10.334, -1.044], [2.088, 3.055, -1.044], [0.0, 4.429, -1.044], [-2.088, 3.055, -1.044], [0.0, 11.708, 1.044], [-2.088, 7.381, 1.044], [0.0, 5.803, 1.044], [2.088, 7.381, 1.044], [0.0, 10.334, 3.132], [2.088, 3.055, 3.132], [0.0, 4.429, 3.132], [-2.088, 3.055, 3.132], [0.0, 11.708, 5.22], [-2.088, 7.381, 5.22], [0.0, 5.803, 5.22], [2.088, 7.381, 5.22], [0.009, 4.379, 7.192], [-2.035, 8.98, 7.301], [-0.012, 10.388, 7.397], [2.041, 8.975, 7.308], [0.123, 5.721, 9.242], [-2.098, 7.307, 9.401], [2.099, 7.463, 9.48], [-0.019, 11.611, 9.692], [0.276, 3.497, 10.579], [-1.988, 3.014, 11.662], [-1.348, 5.421, 11.743], [2.137, 4.799, 11.803], [-2.175, 7.902, 12.008], [0.332, 11.163, 12.285], [-0.057, 8.852, 12.35], [0.647, 6.647, 12.579], [-0.25, 1.976, 12.698], [-1.267, 9.576, 14.2], [-1.088, 3.556, 14.303], [2.924, 6.536, 14.241], [0.848, 5.03, 14.317], [-1.25, 6.644, 14.399], [-2.965, 5.118, 14.434], [-1.293, 2.058, 16.148], [-1.311, 8.121, 16.158], [0.824, 9.475, 16.095], [0.896, 3.592, 16.188], [0.884, 6.545, 16.12], [-3.378, 6.606, 16.174], [0.849, 5.123, 17.992], [-3.306, 5.071, 17.979], [-1.221, 6.541, 17.955], [2.921, 6.526, 18.027], [-1.256, 3.592, 17.939], [-1.193, 9.52, 18.02], [-1.241, 2.152, 19.81], [-1.241, 7.985, 19.813], [0.883, 9.526, 19.827], [0.834, 3.618, 19.777], [0.83, 6.592, 19.871], [-3.305, 6.585, 19.836]]}, "structure_relaxed_in_r2scan": {"lattice_angstrom": [[4.176, 5.905, 0.0], [-4.176, 5.905, 0.0], [-3.309, -0.989, 36.916]], "species": ["Ir", "Ir", "P", "P", "Ir", "Ir", "Ir", "Ir", "P", "P", "Ir", "Ir", "Ga", "Ga", "Sb", "Sb", "As", "As", "Ga", "Ga", "Ga", "Ga", "Sb", "Sb", "As", "Ga", "As", "Ga", "Ga", "Sb", "Ga", "Sb", "As", "Ga", "As", "Ga", "Ga", "Sb", "Ga", "Sb", "As", "Ga", "As", "Ga", "Ga", "Sb", "Ga", "Sb", "As", "Ga", "As", "Ga", "Ga", "Sb", "Sb", "Ga", "Ga", "Ir", "Ga", "Ga", "Ir", "Ir", "P", "Ir", "P", "Ir", "Ir", "Ir", "P", "Ir", "P", "P", "P", "Ir", "Ir", "Ir", "Ir", "P", "P", "Ir", "Ir", "Ir", "Ir", "P", "P", "Ir", "Ir", "Ir", "Ir"], "cartesian_positions_angstrom": [[2.167, 4.829, -15.338], [-2.126, 4.764, -15.444], [0.017, 6.185, -15.248], [0.034, 11.984, -15.229], [2.039, 7.67, -15.171], [-2.036, 7.683, -15.254], [0.014, 4.38, -13.651], [0.014, 10.178, -13.56], [2.07, 3.331, -13.57], [-2.042, 3.396, -13.572], [-0.026, 7.38, -13.273], [0.031, 1.532, -13.354], [0.012, 5.463, -11.538], [0.004, 11.404, -11.529], [-2.096, 7.301, -11.492], [2.102, 7.334, -11.542], [0.004, 4.436, -9.323], [-0.001, 10.334, -9.321], [2.09, 8.982, -9.459], [-2.086, 8.98, -9.444], [0.002, 11.732, -7.269], [0.003, 5.837, -7.266], [2.093, 7.41, -7.342], [-2.089, 7.407, -7.335], [0.0, 10.334, -5.22], [2.088, 3.055, -5.22], [0.0, 4.429, -5.22], [-2.088, 3.055, -5.22], [0.0, 11.708, -3.132], [-2.088, 7.381, -3.132], [0.0, 5.803, -3.132], [2.088, 7.381, -3.132], [0.0, 10.334, -1.044], [2.088, 3.055, -1.044], [0.0, 4.429, -1.044], [-2.088, 3.055, -1.044], [0.0, 11.708, 1.044], [-2.088, 7.381, 1.044], [0.0, 5.803, 1.044], [2.088, 7.381, 1.044], [0.0, 10.334, 3.132], [2.088, 3.055, 3.132], [0.0, 4.429, 3.132], [-2.088, 3.055, 3.132], [0.0, 11.708, 5.22], [-2.088, 7.381, 5.22], [0.0, 5.803, 5.22], [2.088, 7.381, 5.22], [0.026, 4.369, 7.164], [-2.031, 8.949, 7.311], [-0.008, 10.365, 7.372], [2.063, 8.974, 7.316], [0.122, 5.749, 9.198], [-2.129, 7.273, 9.381], [2.129, 7.448, 9.478], [-0.017, 11.518, 9.691], [0.211, 3.628, 10.62], [-1.976, 3.001, 11.644], [-1.344, 5.489, 11.919], [2.148, 4.805, 11.728], [-2.287, 8.0, 11.941], [0.329, 11.039, 12.288], [-0.106, 8.76, 12.298], [0.766, 6.644, 12.701], [-0.267, 2.074, 12.786], [-1.301, 9.543, 14.154], [-1.086, 3.599, 14.347], [3.044, 6.485, 14.244], [0.831, 4.95, 14.308], [-1.3, 6.653, 14.384], [-3.103, 5.204, 14.477], [-1.294, 2.042, 16.136], [-1.274, 8.162, 16.15], [0.785, 9.502, 16.077], [0.959, 3.626, 16.244], [0.937, 6.552, 16.032], [-3.374, 6.624, 16.262], [0.859, 5.22, 17.983], [-3.284, 5.033, 17.991], [-1.155, 6.577, 17.9], [2.892, 6.55, 18.049], [-1.273, 3.601, 17.86], [-1.136, 9.537, 18.066], [-1.202, 2.222, 19.781], [-1.214, 7.963, 19.79], [0.951, 9.538, 19.867], [0.815, 3.652, 19.701], [0.825, 6.596, 19.908], [-3.268, 6.587, 19.766]]}}, {"contact_face": "(110)", "contact_strains_percent": [6.5, 6.5], "area_angstrom2": 74.0, "formula": "As18Ga41Ir40P21Sb21", "electron_barrier_eV": 0.28, "hole_barrier_eV": 0.13, "interface_energy_J_per_m2": 0.62, "rough_electron_barriers_at_the_semiconductors_upper_and_lower_faces_from_the_field_in_its_middle_eV": [0.42, 0.14], "k_mesh": [4, 4, 1], "largest_force_eV_per_angstrom": 0.081, "relaxation_settled": true, "thickest_mixed_layer_angstrom": 0.0, "contact_atoms": 61, "contact_atoms_over_3.6_angstrom_from_the_semiconductors": 34, "structure_from_the_learned_potential": {"lattice_angstrom": [[4.176, 5.905, 0.0], [-8.351, 5.905, 0.0], [1.855, -1.751, 40.249]], "species": ["Ir", "Ir", "Ir", "Ir", "P", "P", "Ir", "P", "Ir", "P", "Ir", "P", "Ir", "Ir", "P", "Ir", "Ir", "Ga", "Ga", "Ga", "Sb", "Ga", "Sb", "Sb", "As", "As", "As", "Ga", "Ga", "Ga", "Ga", "Ga", "Ga", "Sb", "Sb", "Sb", "As", "Ga", "As", "Ga", "As", "Ga", "Ga", "Sb", "Ga", "Sb", "Ga", "Sb", "As", "Ga", "As", "Ga", "As", "Ga", "Ga", "Sb", "Ga", "Sb", "Ga", "Sb", "As", "Ga", "As", "Ga", "As", "Ga", "Ga", "Sb", "Ga", "Sb", "Ga", "Sb", "As", "As", "As", "Ga", "Ga", "Ga", "Ga", "Ga", "Ga", "Sb", "Sb", "Sb", "As", "As", "Ga", "Ga", "As", "Ga", "Ga", "Ga", "Sb", "Sb", "Sb", "Ga", "Ir", "Ga", "Ir", "Ir", "Ir", "Ir", "P", "P", "P", "Ir", "Ir", "Ir", "Ir", "P", "P", "Ir", "P", "Ir", "P", "P", "P", "Ir", "Ir", "Ir", "Ir", "Ir", "Ir", "P", "P", "P", "Ir", "Ir", "Ir", "Ir", "Ir", "Ir", "P", "P", "P", "Ir", "Ir", "Ir", "Ir", "Ir", "Ir"], "cartesian_positions_angstrom": [[-2.874, 7.725, -15.479], [-4.029, 11.687, -15.464], [0.6, 8.727, -15.522], [1.665, 4.935, -15.411], [-4.692, 9.31, -15.401], [-3.195, 5.375, -15.385], [-5.534, 6.8, -15.267], [2.308, 7.166, -15.296], [-1.082, 4.172, -15.256], [-1.16, 8.226, -14.086], [-4.711, 4.573, -13.741], [-6.947, 6.15, -13.585], [-0.29, 1.969, -13.627], [-3.227, 9.791, -13.55], [0.493, 4.208, -13.534], [-5.93, 8.973, -13.46], [-2.186, 6.116, -13.259], [-2.465, 3.482, -13.149], [-4.858, 10.686, -11.896], [-0.19, 5.732, -11.812], [-2.926, 8.015, -11.62], [-4.071, 5.365, -11.553], [2.163, 7.234, -11.568], [-5.838, 7.478, -11.318], [-0.005, 4.486, -9.505], [-4.174, 10.476, -9.374], [-4.082, 4.32, -9.34], [-1.958, 2.945, -9.432], [-2.12, 9.064, -9.314], [-6.239, 9.099, -9.252], [-0.01, 5.77, -7.35], [-4.164, 5.797, -7.306], [-4.188, 11.761, -7.262], [-2.083, 7.371, -7.328], [-6.256, 7.383, -7.29], [2.07, 7.37, -7.296], [-4.176, 4.429, -5.22], [-2.088, 8.96, -5.22], [-4.176, 10.334, -5.22], [2.088, 3.055, -5.22], [0.0, 4.429, -5.22], [-2.088, 3.055, -5.22], [-4.176, 5.803, -3.132], [-2.088, 7.381, -3.132], [-4.176, 11.708, -3.132], [-6.264, 7.381, -3.132], [0.0, 5.803, -3.132], [2.088, 7.381, -3.132], [-4.176, 4.429, -1.044], [-2.088, 8.96, -1.044], [-4.176, 10.334, -1.044], [2.088, 3.055, -1.044], [0.0, 4.429, -1.044], [-2.088, 3.055, -1.044], [-4.176, 5.803, 1.044], [-2.088, 7.381, 1.044], [-4.176, 11.708, 1.044], [-6.264, 7.381, 1.044], [0.0, 5.803, 1.044], [2.088, 7.381, 1.044], [-4.176, 4.429, 3.132], [-2.088, 8.96, 3.132], [-4.176, 10.334, 3.132], [2.088, 3.055, 3.132], [0.0, 4.429, 3.132], [-2.088, 3.055, 3.132], [-4.176, 5.803, 5.22], [-2.088, 7.381, 5.22], [-4.176, 11.708, 5.22], [-6.264, 7.381, 5.22], [0.0, 5.803, 5.22], [2.088, 7.381, 5.22], [-4.17, 4.418, 7.274], [-0.001, 4.421, 7.287], [-4.19, 10.324, 7.29], [-2.082, 8.957, 7.312], [-6.274, 8.94, 7.334], [-2.092, 3.037, 7.341], [0.005, 5.835, 9.327], [-4.217, 11.733, 9.333], [-4.149, 5.723, 9.381], [-2.104, 7.385, 9.398], [-6.246, 7.312, 9.408], [2.069, 7.419, 9.499], [0.014, 4.378, 11.334], [-4.195, 10.272, 11.351], [-1.964, 9.086, 11.4], [-6.276, 8.881, 11.495], [-4.186, 4.674, 11.57], [-2.199, 3.211, 11.543], [-4.587, 11.341, 13.487], [0.143, 5.466, 13.504], [-1.612, 7.658, 13.62], [-6.032, 7.644, 13.993], [-1.952, 2.468, 14.157], [-2.532, 5.117, 15.029], [1.971, 5.822, 15.089], [-3.07, 9.482, 15.042], [-4.381, 3.31, 15.292], [-3.781, 7.178, 15.447], [-7.467, 5.934, 15.524], [-0.355, 4.11, 15.609], [1.895, 3.521, 15.758], [-5.255, 5.388, 15.79], [0.48, 7.242, 16.164], [0.741, 2.17, 17.407], [-4.889, 9.021, 17.433], [-3.58, 5.105, 17.437], [-2.174, 9.951, 17.448], [-2.733, 7.519, 17.532], [-1.29, 3.396, 17.588], [-0.819, 6.073, 17.591], [-4.325, 11.362, 17.573], [2.171, 7.034, 17.666], [-4.92, 4.622, 19.365], [-6.278, 8.473, 19.317], [0.624, 6.574, 19.401], [-2.855, 3.181, 19.313], [-4.197, 7.027, 19.306], [2.726, 4.997, 19.448], [-0.006, 4.082, 19.391], [-1.403, 8.129, 19.388], [-6.988, 6.052, 19.278], [-4.133, 11.515, 21.212], [-1.477, 3.586, 21.189], [-2.847, 7.526, 21.187], [-2.15, 10.081, 21.238], [0.665, 2.071, 21.167], [-0.747, 6.078, 21.182], [-3.489, 5.092, 21.2], [-4.864, 8.918, 21.181], [2.03, 7.096, 21.189], [0.65, 6.549, 23.057], [-4.881, 4.617, 23.042], [-6.285, 8.561, 23.003], [2.728, 5.032, 22.914], [-2.841, 3.115, 23.096], [-4.241, 6.995, 23.064], [-7.026, 6.159, 23.148], [-0.006, 4.107, 22.96], [-1.433, 8.024, 22.984]]}, "structure_relaxed_in_r2scan": {"lattice_angstrom": [[4.176, 5.905, 0.0], [-8.351, 5.905, 0.0], [1.856, -1.708, 40.243]], "species": ["Ir", "Ir", "Ir", "Ir", "P", "P", "Ir", "P", "Ir", "P", "Ir", "P", "Ir", "Ir", "P", "Ir", "Ir", "Ga", "Ga", "Ga", "Sb", "Ga", "Sb", "Sb", "As", "As", "As", "Ga", "Ga", "Ga", "Ga", "Ga", "Ga", "Sb", "Sb", "Sb", "As", "Ga", "As", "Ga", "As", "Ga", "Ga", "Sb", "Ga", "Sb", "Ga", "Sb", "As", "Ga", "As", "Ga", "As", "Ga", "Ga", "Sb", "Ga", "Sb", "Ga", "Sb", "As", "Ga", "As", "Ga", "As", "Ga", "Ga", "Sb", "Ga", "Sb", "Ga", "Sb", "As", "As", "As", "Ga", "Ga", "Ga", "Ga", "Ga", "Ga", "Sb", "Sb", "Sb", "As", "As", "Ga", "Ga", "As", "Ga", "Ga", "Ga", "Sb", "Sb", "Sb", "Ga", "Ir", "Ga", "Ir", "Ir", "Ir", "Ir", "P", "P", "P", "Ir", "Ir", "Ir", "Ir", "P", "P", "Ir", "P", "Ir", "P", "P", "P", "Ir", "Ir", "Ir", "Ir", "Ir", "Ir", "P", "P", "P", "Ir", "Ir", "Ir", "Ir", "Ir", "Ir", "P", "P", "P", "Ir", "Ir", "Ir", "Ir", "Ir", "Ir"], "cartesian_positions_angstrom": [[-2.759, 7.716, -15.504], [-4.009, 11.672, -15.589], [0.466, 8.592, -15.556], [1.617, 4.878, -15.512], [-4.654, 9.278, -15.419], [-3.282, 5.408, -15.395], [-5.434, 6.684, -15.279], [2.229, 7.1, -15.343], [-1.247, 4.145, -15.251], [-1.14, 8.188, -13.987], [-4.673, 4.475, -13.722], [-6.997, 6.185, -13.685], [-0.364, 1.932, -13.716], [-3.27, 9.819, -13.572], [0.465, 4.161, -13.627], [-5.961, 8.903, -13.529], [-2.191, 6.137, -13.222], [-2.447, 3.516, -13.071], [-4.925, 10.676, -11.926], [-0.178, 5.682, -11.844], [-2.972, 8.066, -11.617], [-4.109, 5.372, -11.553], [2.158, 7.179, -11.623], [-5.816, 7.513, -11.265], [-0.007, 4.47, -9.518], [-4.172, 10.517, -9.358], [-4.08, 4.31, -9.349], [-1.96, 2.903, -9.464], [-2.135, 9.08, -9.302], [-6.21, 9.129, -9.232], [-0.019, 5.76, -7.357], [-4.158, 5.783, -7.308], [-4.184, 11.772, -7.233], [-2.084, 7.37, -7.326], [-6.248, 7.383, -7.286], [2.065, 7.371, -7.297], [-4.176, 4.429, -5.22], [-2.088, 8.96, -5.22], [-4.176, 10.334, -5.22], [2.088, 3.055, -5.22], [0.0, 4.429, -5.22], [-2.088, 3.055, -5.22], [-4.176, 5.803, -3.132], [-2.088, 7.381, -3.132], [-4.176, 11.708, -3.132], [-6.264, 7.381, -3.132], [0.0, 5.803, -3.132], [2.088, 7.381, -3.132], [-4.176, 4.429, -1.044], [-2.088, 8.96, -1.044], [-4.176, 10.334, -1.044], [2.088, 3.055, -1.044], [0.0, 4.429, -1.044], [-2.088, 3.055, -1.044], [-4.176, 5.803, 1.044], [-2.088, 7.381, 1.044], [-4.176, 11.708, 1.044], [-6.264, 7.381, 1.044], [0.0, 5.803, 1.044], [2.088, 7.381, 1.044], [-4.176, 4.429, 3.132], [-2.088, 8.96, 3.132], [-4.176, 10.334, 3.132], [2.088, 3.055, 3.132], [0.0, 4.429, 3.132], [-2.088, 3.055, 3.132], [-4.176, 5.803, 5.22], [-2.088, 7.381, 5.22], [-4.176, 11.708, 5.22], [-6.264, 7.381, 5.22], [0.0, 5.803, 5.22], [2.088, 7.381, 5.22], [-4.17, 4.415, 7.261], [0.0, 4.42, 7.28], [-4.185, 10.329, 7.284], [-2.082, 8.957, 7.31], [-6.273, 8.949, 7.333], [-2.093, 3.038, 7.336], [0.005, 5.836, 9.311], [-4.21, 11.743, 9.323], [-4.142, 5.722, 9.359], [-2.102, 7.387, 9.394], [-6.234, 7.315, 9.396], [2.07, 7.417, 9.484], [0.006, 4.373, 11.321], [-4.173, 10.298, 11.353], [-1.944, 9.087, 11.401], [-6.261, 8.898, 11.476], [-4.184, 4.708, 11.559], [-2.224, 3.207, 11.525], [-4.576, 11.323, 13.511], [0.138, 5.441, 13.502], [-1.599, 7.597, 13.584], [-6.047, 7.723, 13.995], [-1.992, 2.439, 14.119], [-2.508, 5.071, 15.122], [1.953, 5.828, 15.097], [-2.964, 9.496, 14.91], [-4.397, 3.263, 15.353], [-3.734, 7.186, 15.395], [-7.408, 5.946, 15.53], [-0.356, 4.019, 15.569], [1.931, 3.566, 15.76], [-5.219, 5.391, 15.665], [0.525, 7.207, 16.276], [0.808, 2.148, 17.407], [-4.839, 9.003, 17.376], [-3.737, 5.169, 17.413], [-2.186, 9.915, 17.353], [-2.806, 7.588, 17.513], [-1.202, 3.323, 17.554], [-0.999, 6.044, 17.52], [-4.327, 11.317, 17.533], [2.256, 6.997, 17.763], [-4.965, 4.564, 19.332], [-6.189, 8.454, 19.286], [0.5, 6.587, 19.268], [-2.826, 3.241, 19.194], [-4.208, 7.067, 19.29], [2.82, 4.902, 19.483], [-0.017, 4.131, 19.344], [-1.424, 8.128, 19.36], [-6.965, 6.018, 19.213], [-4.069, 11.559, 21.174], [-1.495, 3.59, 21.109], [-2.871, 7.493, 21.177], [-2.137, 10.097, 21.271], [0.668, 2.074, 21.056], [-0.754, 6.08, 21.125], [-3.487, 5.083, 21.11], [-4.88, 8.834, 21.266], [2.01, 7.11, 21.014], [0.686, 6.558, 22.911], [-4.758, 4.552, 22.992], [-6.401, 8.552, 22.986], [2.707, 5.055, 22.793], [-2.824, 3.081, 23.029], [-4.189, 6.892, 23.081], [-7.115, 6.239, 23.161], [-0.044, 4.084, 22.885], [-1.433, 7.987, 22.937]]}}], "notes_on_the_results": {"notes": ["at electron barriers under 0.19 eV the Fermi level is inside r²SCAN's own conduction band, whose electrons may hold the barrier up", "at hole barriers under −0.03 eV the Fermi level is inside r²SCAN's own valence band, whose holes may hold the barrier up", "the search could add or remove atoms at the chemical potentials given, as if from a reservoir, and the interface energy includes what that gained; had the two crystals been their only source, with pure elements left over or the alloy's proportions shifted, the same cells would give 0.85 J/m², or less if those elements reacted in turn"]}, "run_times": ["structure search with the learned potential PET-MAD, 4 runs (89 to 196 atoms): 533 to 1,730 s each on 16 vCPUs (AMD EPYC).", "r²SCAN relaxation in our DFT code, 2 runs (195 to 196 atoms): 197 to 206 s each on 60 vCPUs (AMD EPYC, Intel Xeon).", "r²SCAN single point in our DFT code (196 atoms): 321 s on 60 vCPUs (AMD EPYC).", "r²SCAN single point in our DFT code, 2 runs (141 to 195 atoms): 141 to 171 s each on 60 vCPUs (Intel Xeon).", "r²SCAN relaxation in our DFT code, 2 runs (89 to 141 atoms): 106 to 406 s each on 16 vCPUs (AMD EPYC).", "r²SCAN single point in our DFT code (89 atoms): 113 s on 16 vCPUs (Intel Xeon)."]}